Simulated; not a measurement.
{"formula": "SrRh2Ga2B", "space_group": "P4/mmm", "property": "magnetic ground state among collinear orders", "method": {"name": "r²SCAN", "program": "dft", "known_error": "On metals with no moment on V to Ni or in an f shell in our tests, it told rightly whether a magnet has a net moment or is an antiferromagnet in 4 of 7, gave moments to 7 of 18 that have no magnetic order, and made weak magnets' moments several times too large. Its competing phases and elements may have used any of our builds. Put on one zero, their energies agreed within 0.13 meV per atom in nine of ten, but about one magnetic run in fifty ended in another state."}, "notes": ["The moments are spins alone, and a site's is that within a sphere whose radius is about 0.4 of its atom's shortest bond.", "The polarisation is averaged over about 0.1 eV."], "caution": "Some of these results are doubtful; see the notes after them.", "structure": {"cell": {"a": 4.165, "c": 5.819}, "sites": [["Sr", "1a", 0, 0, 0], ["Rh", "2e", 0, 0.5, 0.5], ["Ga", "2h", 0.5, 0.5, 0.2326], ["B", "1b", 0, 0, 0.5]], "relaxed_in": "r²SCAN", "starting_structure": "a calculated one from the Alexandria database"}, "values": {"magnetic_order": "ferromagnetic", "kind_of_order_is_decided_in_this_method": false, "net_moment_μB_per_formula_unit": 0.33, "magnetisation_T": 0.039, "site_moments_μB": {"Rh": 0.13}, "spin_polarisation_at_fermi_level_percent": 48, "list_of_orders": [{"order": "parallel spins", "energy_meV_per_magnetic_atom": 0}, {"order": "no moments", "energy_meV_per_magnetic_atom": 1.8}]}, "ground_state": {"method": "r²SCAN", "program": "dft", "energy_above_hull_meV_per_atom": 99}, "notes_on_the_results": {"notes": ["By their coarse meshes of k-points, the list's energies can be several meV off.", "The magnetic order is undecided, since the lowest states are too close to rank with confidence. One of them has no moments, and the values are for another. DFT often gives a metal weak moments that the real one lacks, so this one's may not be real.", "No state is clearly lower than this one, of those found from seven collinear starts. The list's distances and energies, per Rh, are from rougher runs with fewer k-points, on the structure relaxed from parallel spins. With the full k-points, and relaxed only where that promised a gain, the best other state lies 3.3 meV per Rh higher. One rougher run, whose opposed spins are slight within the atomic spheres, ended 0.3 meV per Rh below parallel spins, and isn't counted among the other states."]}}